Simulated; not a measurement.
{"formula": "CsCd2VCl8", "space_group": "P-1", "property": "relaxed structure and formation energy", "method": {"name": "r²SCAN+U+rVV10 (U = 1 eV on V)", "program": "dft", "known_error": "On oxides and halides with a U in our tests, it missed measured formation enthalpies by 0.03 eV per atom and volumes by 2% on average. Its competing phases and elements may have used any of our builds. Put on one zero, their energies agreed within 0.13 meV per atom in nine of ten, but about one magnetic run in fifty ended in another state."}, "notes": ["A learned potential took the relaxation's first steps, and DFT finished it. No distortion of lower symmetry was looked for, except any that an order of spins or orbitals brings, so the crystal may be unstable against one.", "The hull is built from a list of measured and predicted phases of these elements, in the same method. Most of those were relaxed by a learned potential and then loosely by DFT, which in a few left the potential's cell as it was.", "The energies of the metals with a U, and of O₂, F₂ and Cl₂, each have a shift that is fitted to measured formation enthalpies.", "A label such as Cl1 counts that element's sites, in the structure's order.", "The formation energy is relative to bcc Cs, hcp Cd, V's fitted energy and Cl₂'s fitted energy.", "Our list of phases has no other structure of this formula, so none was compared.", "Its gap is called direct or indirect in the zone of the magnetic cell, which is twice as large as the crystal's primitive cell and folds its bands.", "In our tests on five chlorides and bromides, the gap in r²SCAN with a U was up to 1.5 eV too narrow.", "r²SCAN+U+rVV10 can choose the wrong magnetic order, or give one to a crystal that really has none.", "With a U, an order of the d orbitals can distort a crystal far more than it really does."], "caution": "Some of these results are doubtful; see the notes after them.", "structure": {"cell": {"a": 6.062, "b": 6.655, "c": 9.339, "alpha": 85.91, "beta": 77.14, "gamma": 62.97}, "sites": [["Cs", "1a", 0, 0, 0], ["Cd", "2i", 0.2906, 0.4451, 0.328], ["V", "1b", 0, 0, 0.5], ["Cl", "2i", 0.1903, 0.2307, 0.5538], ["Cl", "2i", 0.2335, 0.7096, 0.6484], ["Cl", "2i", 0.3087, 0.3369, 0.085], ["Cl", "2i", 0.3207, 0.8281, 0.2914]], "relaxed_in": "r²SCAN+U+rVV10 (U = 1 eV on V)", "before_relaxation": {"source": "a calculated one from the Alexandria database", "space_group": "C2/m", "cell": {"a": 10.737, "b": 7.101, "c": 9.986, "beta": 95.88}, "sites": [["Cs", "2a", 0, 0, 0], ["Cd", "4i", 0.3645, 0, 0.6867], ["V", "2c", 0, 0, 0.5], ["Cl", "4i", 0.2191, 0, 0.4742], ["Cl", "4i", 0.3191, 0, 0.9179], ["Cl", "8j", 0.0304, 0.235, 0.6717]]}}, "values": {"formation_energy_eV_per_atom": -1.523, "energy_above_hull_meV_per_atom": 73, "band_gap_eV": 1.58, "gap_is_direct": false, "least_direct_gap_eV": 1.65, "density_g_per_cm3": 3.52, "volume_Å3_per_atom": 27.25, "magnetic_order": "antiferromagnetic", "kind_of_order_is_decided_in_this_method": true, "net_moment_μB_per_formula_unit": 0.0, "dimensions_of_bonding": 3, "is_polar": false, "nearest_neighbours_Å": {"V–Cl": 2.34, "Cd–Cl": 2.39, "Cs–Cl": 3.52}, "neighbours": {"Cs": "10 Cl at 3.52 to 4.03 Å [2 more Cl at 4.43 Å]", "Cd": "5 Cl at 2.39 to 2.75 Å [CdCl₅ square pyramid]", "V": "6 Cl (2 at 2.34, 2 at 2.38 and 2 at 2.43 Å) [VCl₆ octahedron]", "Cl1": "1 V at 2.43 Å and 2 Cd at 2.58 and 2.75 Å", "Cl2 and Cl4": "1 V at 2.34 to 2.38 Å, 1 Cd at 2.63 to 2.64 Å (V–Cl–Cd 93 to 130°) and 1 Cs at 3.52 to 3.59 Å", "Cl3": "1 Cd at 2.39 Å and 3 Cs (1 at 3.67, 1 at 3.73 and 1 at 4.03 Å)"}, "shortest_distances_of_other_pairs_Å": {"Cd–V": 3.61}, "lowest_mixture_of_other_formulas": [{"formula": "CdCl2", "space_group": "R-3m", "share_of_atoms": 0.5, "formation_energy_eV_per_atom": -1.354, "structure_is_from": "the Materials Project"}, {"formula": "Cs3V2Cl9", "space_group": "P6_3/mmc", "share_of_atoms": 0.389, "formation_energy_eV_per_atom": -1.935, "structure_is_from": "the Materials Project"}, {"formula": "VCl3", "space_group": "P-1", "share_of_atoms": 0.111, "formation_energy_eV_per_atom": -1.498, "structure_is_from": "the Materials Project"}], "energy_above_that_mixture_meV_per_atom": 73}, "notes_on_the_results": {"notes": ["The lowest orders that were compared lie within 1 meV per magnetic atom of each other, so in this method the crystal would order only below about 10 K, if at all, unless other pairs of spins couple more strongly.", "The crystal's relaxation began in space group C2/m with 12 atoms in the primitive cell, and didn't keep that symmetry.", "Through its 5 Cl, Cd shares edges with 1 Cd and 1 V, and corners with 2 V. Through its 6 Cl, V shares edges with 2 Cd, and corners with 4 Cd. That count leaves out Cs.", "Occupations of the d shells' natural orbitals, out of 1 for each spin, with U = 1 eV on V: V, majority 0.99 × 2, 0.34, 0.24, 0.15 and minority 0.25, 0.21, 0.10, 0.06 × 2.", "The electrons with a U may settle in several states, and this is the lowest that a search found in this cell. The orbitals with a U have less symmetry than the starting structure, and the atoms were free to follow."]}, "run_times": {"relaxation_and_ground_state": ["The learned potential PET-OMat, first guess at the structure, which DFT may not use (12 atoms): 12 s on 4 vCPUs (Intel Xeon).", "r²SCAN+U+rVV10 single point, 3 runs (12 atoms): from 18 s (32 k-points, light settings) to 39 s (30 k-points, spin-polarised) on 4 vCPUs (Intel Xeon), summing to 91 s.", "r²SCAN+U+rVV10 single point, 22 runs (spin-polarised): from 9 s (24 atoms, 16 k-points, light settings) to 50 s (24 atoms, 45 k-points, light settings) on 16 vCPUs, summing to 7.7 min.", "r²SCAN+U+rVV10 search for the lowest filling of the orbitals, 2 runs (12 atoms, spin-polarised, light settings): 1.8 min (12 k-points) and 3.5 min (9 k-points) on 4 vCPUs (Intel Xeon).", "r²SCAN+U+rVV10 search for the lowest filling of the orbitals (24 atoms, 6 k-points, spin-polarised, light settings): 50 s on 16 vCPUs (Intel Xeon).", "r²SCAN+U+rVV10 relaxation, 3 runs (12 atoms, spin-polarised): from 21 s (32 k-points, 2 steps) to 35 s (30 k-points, 15 steps) on 16 vCPUs (Intel Xeon), summing to 87 s.", "r²SCAN+U+rVV10 single point with band energies, 2 runs (24 atoms, 60 k-points, spin-polarised): 49 s (bands at 29 k-points) and 2.1 min (bands at 75 k-points) on 16 vCPUs.", "Together these used 3.9 vCPU-hours."]}}